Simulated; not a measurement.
{"formula": "GaAl2(PO4)3", "space_group": "C2", "property": "Raman spectrum", "method": {"name": "harmonic modes at Γ, from force constants, Born charges and Raman tensors by perturbation theory in r²SCAN, with Placzek's formula for a powder's areas at 532 nm and 300 K, off resonance", "program": "The DFT code, with our own scripts for the modes, their symmetries and their areas", "known_error": "In our tests on 40 insulators, half of 110 measured Raman lines were met within 1.4%, and nine in ten within 7%; the line of largest area was the one that is measured strongest in 8 of 10 crystals (whose spectra we took from memory), and no efficiency was set against a measured one."}, "notes": ["Strongest means of largest area. Widths aren't calculated, and a narrow line may stand taller.", "Only a few kinds of bond are examined in naming a mode's motion, so it may also stretch others.", "Stability away from Γ wasn't calculated.", "The remaining notes are on the crystal's structure and ground state.", "The gap in r²SCAN is typically 20 to 30% too narrow, by our tests."], "caution": "Some of these results are doubtful; see the notes after them.", "structure": {"cell": {"a": 8.539, "b": 4.942, "c": 10.993, "beta": 90.58}, "sites": [["Ga", "2a", 0, 0.0021, 0], ["Al", "4c", 0.2304, 0.6976, 0.3329], ["P", "2b", 0, 0.0005, 0.5], ["P", "4c", 0.2292, 0.6994, 0.8322], ["O", "4c", 0.06, 0.8204, 0.3974], ["O", "4c", 0.0674, 0.7994, 0.8721], ["O", "4c", 0.1304, 0.1819, 0.55], ["O", "4c", 0.1589, 0.212, 0.0578], ["O", "4c", 0.2068, 0.3771, 0.2699], ["O", "4c", 0.2108, 0.4106, 0.7849]], "relaxed_in": "r²SCAN", "starting_structure": "a calculated one from the Materials Project"}, "values": {"lines_allowed_by_symmetry": 51, "strongest_line_cm-1": 225, "strongest_line_percent_of_area": 17, "strongest_line_efficiency_1e-9_per_cm_per_sr": 19, "total_efficiency_1e-9_per_cm_per_sr": 110, "lines": [{"frequency_cm-1": 52, "symmetry": "B", "area_percent_of_strongest": 1, "kinetic_energy_and_motion": "O 60%, P 17%"}, {"frequency_cm-1": 106, "symmetry": "A", "area_percent_of_strongest": 13, "kinetic_energy_and_motion": "O 65%, P 19%; shifts PO₄ groups"}, {"frequency_cm-1": 109, "symmetry": "B", "area_percent_of_strongest": 5, "kinetic_energy_and_motion": "O 79%, P 16%"}, {"frequency_cm-1": 121, "symmetry": "B", "area_percent_of_strongest": 9, "kinetic_energy_and_motion": "O 67%, Ga 16%; turns PO₄ groups"}, {"frequency_cm-1": 124, "symmetry": "A", "area_percent_of_strongest": 11, "kinetic_energy_and_motion": "O 78%; turns PO₄ groups"}, {"frequency_cm-1": 140, "symmetry": "B", "area_percent_of_strongest": 2, "kinetic_energy_and_motion": "O 80%; turns PO₄ groups"}, {"frequency_cm-1": 142, "symmetry": "A", "area_percent_of_strongest": 9, "kinetic_energy_and_motion": "O 70%, P 15%"}, {"frequency_cm-1": 154, "symmetry": "B", "area_percent_of_strongest": 3, "kinetic_energy_and_motion": "O 73%"}, {"frequency_cm-1": 160, "symmetry": "A", "area_percent_of_strongest": 9, "kinetic_energy_and_motion": "O 72%, P 25%; shifts PO₄ groups"}, {"frequency_cm-1": 186, "symmetry": "A", "area_percent_of_strongest": 7, "kinetic_energy_and_motion": "O 88%; turns PO₄ groups"}, {"frequency_cm-1": 200, "symmetry": "B", "area_percent_of_strongest": 4, "kinetic_energy_and_motion": "O 83%; turns PO₄ groups"}, {"frequency_cm-1": 225, "symmetry": "A", "area_percent_of_strongest": 100, "kinetic_energy_and_motion": "O 59%, Al 20%, Ga 15%"}, {"frequency_cm-1": 229, "symmetry": "B", "area_percent_of_strongest": 1, "kinetic_energy_and_motion": "O 58%, Ga 36%"}, {"frequency_cm-1": 290, "symmetry": "B", "area_percent_of_strongest": 3, "kinetic_energy_and_motion": "O 69%, Al 17%"}, {"frequency_cm-1": 291, "symmetry": "A", "area_percent_of_strongest": 37, "kinetic_energy_and_motion": "O 69%, Ga 16%"}, {"frequency_cm-1": 305, "symmetry": "B", "area_percent_of_strongest": 1, "kinetic_energy_and_motion": "O 65%, Ga 22%"}, {"frequency_cm-1": 315, "symmetry": "A", "area_percent_of_strongest": 13, "kinetic_energy_and_motion": "O 85%"}, {"frequency_cm-1": 358, "symmetry": "A", "area_percent_of_strongest": 9, "kinetic_energy_and_motion": "O 49%, Al 46%"}, {"frequency_cm-1": 399, "symmetry": "B", "area_percent_of_strongest": 8, "kinetic_energy_and_motion": "O 80%"}, {"frequency_cm-1": 414, "symmetry": "A", "area_percent_of_strongest": 14, "kinetic_energy_and_motion": "O 88%; bends PO₄ groups"}, {"frequency_cm-1": 424, "symmetry": "A", "area_percent_of_strongest": 33, "kinetic_energy_and_motion": "O 74%; bends PO₄ groups"}, {"frequency_cm-1": 429, "symmetry": "B", "area_percent_of_strongest": 14, "kinetic_energy_and_motion": "O 61%, Al 24%"}, {"frequency_cm-1": 438, "symmetry": "A", "area_percent_of_strongest": 12, "kinetic_energy_and_motion": "O 85%; bends PO₄ groups"}, {"frequency_cm-1": 450, "symmetry": "B", "area_percent_of_strongest": 3, "kinetic_energy_and_motion": "O 75%; bends PO₄ groups"}, {"frequency_cm-1": 456, "symmetry": "B", "area_percent_of_strongest": 17, "kinetic_energy_and_motion": "O 85%; bends PO₄ groups"}, {"frequency_cm-1": 458, "symmetry": "A", "area_percent_of_strongest": 76, "kinetic_energy_and_motion": "O 89%; bends PO₄ groups"}, {"frequency_cm-1": 460, "symmetry": "A", "area_percent_of_strongest": 32, "kinetic_energy_and_motion": "O 87%; bends PO₄ groups"}, {"frequency_cm-1": 461, "symmetry": "B", "area_percent_of_strongest": 13, "kinetic_energy_and_motion": "O 66%, Al 24%; bends PO₄ groups"}, {"frequency_cm-1": 520, "symmetry": "B", "area_percent_of_strongest": 1, "kinetic_energy_and_motion": "O 59%, Al 28%"}, {"frequency_cm-1": 562, "symmetry": "A", "area_percent_of_strongest": 5, "kinetic_energy_and_motion": "O 51%, Al 33%, P 16%"}, {"frequency_cm-1": 613, "symmetry": "B", "area_percent_of_strongest": 2, "kinetic_energy_and_motion": "O 51%, P 38%; bends PO₄ groups"}, {"frequency_cm-1": 635, "symmetry": "A", "area_percent_of_strongest": 8, "kinetic_energy_and_motion": "O 47%, P 25%, Al 24%"}, {"frequency_cm-1": 645, "symmetry": "B", "area_percent_of_strongest": "<1", "kinetic_energy_and_motion": "O 54%, P 31%; bends PO₄ groups"}, {"frequency_cm-1": 669, "symmetry": "A", "area_percent_of_strongest": 1, "kinetic_energy_and_motion": "O 57%, P 28%; bends PO₄ groups"}, {"frequency_cm-1": 692, "symmetry": "B", "area_percent_of_strongest": "<1", "kinetic_energy_and_motion": "O 38%, Al 33%, P 28%"}, {"frequency_cm-1": 709, "symmetry": "B", "area_percent_of_strongest": "<1", "kinetic_energy_and_motion": "O 36%, Al 34%, P 30%; stretches Al–O"}, {"frequency_cm-1": 717, "symmetry": "A", "area_percent_of_strongest": 1, "kinetic_energy_and_motion": "O 42%, Al 29%, P 29%; bends PO₄ groups"}, {"frequency_cm-1": 724, "symmetry": "B", "area_percent_of_strongest": 1, "kinetic_energy_and_motion": "O 39%, Al 31%, P 29%; bends PO₄ groups"}, {"frequency_cm-1": 747, "symmetry": "A", "area_percent_of_strongest": "<1", "kinetic_energy_and_motion": "O 39%, Al 32%, P 29%; bends PO₄ groups"}, {"frequency_cm-1": 1047, "symmetry": "B", "area_percent_of_strongest": 2, "kinetic_energy_and_motion": "O 67%, P 32%; stretches P–O antisymmetrically"}, {"frequency_cm-1": 1052, "symmetry": "A", "area_percent_of_strongest": 5, "kinetic_energy_and_motion": "O 66%, P 34%; stretches P–O antisymmetrically"}, {"frequency_cm-1": 1071, "symmetry": "B", "area_percent_of_strongest": 2, "kinetic_energy_and_motion": "O 78%, P 20%; stretches P–O"}, {"frequency_cm-1": 1082, "symmetry": "A", "area_percent_of_strongest": 48, "kinetic_energy_and_motion": "O 97%; stretches P–O symmetrically"}, {"frequency_cm-1": 1096, "symmetry": "B", "area_percent_of_strongest": 1, "kinetic_energy_and_motion": "O 67%, P 32%; stretches P–O antisymmetrically"}, {"frequency_cm-1": 1099, "symmetry": "A", "area_percent_of_strongest": 3, "kinetic_energy_and_motion": "O 69%, P 30%; stretches P–O antisymmetrically"}, {"frequency_cm-1": 1099, "symmetry": "B", "area_percent_of_strongest": 5, "kinetic_energy_and_motion": "O 71%, P 28%; stretches P–O antisymmetrically"}, {"frequency_cm-1": 1106, "symmetry": "A", "area_percent_of_strongest": 3, "kinetic_energy_and_motion": "O 71%, P 28%; stretches P–O antisymmetrically"}, {"frequency_cm-1": 1109, "symmetry": "B", "area_percent_of_strongest": 1, "kinetic_energy_and_motion": "O 79%, P 18%; stretches P–O"}, {"frequency_cm-1": 1127, "symmetry": "A", "area_percent_of_strongest": 13, "kinetic_energy_and_motion": "O 91%; stretches P–O"}, {"frequency_cm-1": 1213, "symmetry": "A", "area_percent_of_strongest": 8, "kinetic_energy_and_motion": "O 66%, P 32%; stretches P–O antisymmetrically"}, {"frequency_cm-1": 1222, "symmetry": "B", "area_percent_of_strongest": 4, "kinetic_energy_and_motion": "O 66%, P 34%; stretches P–O antisymmetrically"}], "optical_modes_by_where_symmetry_allows_them": {"Raman and infrared": "25A + 26B"}, "mean_electronic_permittivity": 2.41}, "ground_state": {"method": "r²SCAN", "program": "dft", "energy_above_hull_meV_per_atom": 0, "magnetic_order": "none"}, "notes_on_the_results": {"notes": ["The line at 458 cm⁻¹ is 76% as strong as the strongest, so the calculation's error could make them change places.", "In the vibration at 225 cm⁻¹, with the largest move of an atom taken as 0.1 Å, the first-order changes of length include +0.01 to +0.04 Å for Al–O (1.74 to 1.75 Å long) and −0.01 to +0.04 Å for Ga–O (1.82 Å long).", "For the three strongest lines, the sites with at least 15% of the kinetic energy are: Al (20%) and Ga (15%) in the A line at 225 cm⁻¹; O5 (34%), O2 (22%) and O4 (17%) in the A line at 458 cm⁻¹; O4 (31%), O2 (26%) and O5 (23%) in the A line at 1082 cm⁻¹. An element's sites are numbered in the structure's order.", "Polar modes are given at their transverse frequencies, with only the Raman area that is scattered within about 15 cm⁻¹ of those. Their longitudinal and oblique waves scatter at other frequencies, up to 1240 cm⁻¹, and are left out of the lines, the total and the shares."]}, "run_times": {"this_property": ["r²SCAN DFPT Γ-point phonons, permittivity and Born charges with their ground state (18 atoms, 50 k-points, further k-points of its own for the field's response): 50 s on 16 vCPUs (Intel Xeon).", "r²SCAN DFPT Raman tensors and χ⁽²⁾ with their ground state (18 atoms, 32 k-points, further k-points of its own for the field's response): 44 s on 16 vCPUs (Intel Xeon).", "Together these used 25 vCPU-minutes."]}}